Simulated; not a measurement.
{"formula": "BaMgHgBi2", "space_group": "P3m1", "property": "relaxed structure and formation energy", "method": {"name": "r²SCAN+rVV10", "program": "dft"}, "notes": ["A learned potential took the relaxation's first steps, and DFT finished it. No distortion of lower symmetry was looked for, except any that an order of spins or orbitals brings, so the crystal may be unstable against one.", "The values with spin–orbit coupling rest on a further run, with no atom moved. All the others leave it out.", "The hull is built from a list of measured and predicted phases of these elements, in the same method. Most of those were relaxed by a learned potential and then loosely by DFT, which in a few left the potential's cell as it was.", "Without spin–orbit coupling, which lowers free atoms of Tl, Pb, Bi and Po, the cohesive energy is too high.", "The states at the Fermi level are averaged over about 0.1 eV.", "A label such as Bi1 counts that element's sites, in the structure's order.", "Our list of phases has no other structure of this formula, so none was compared."], "structure": {"cell": {"a": 4.886, "c": 8.193}, "sites": [["Ba", "1a", 0, 0, 0], ["Mg", "1b", "1/3", "2/3", 0.3771], ["Hg", "1c", "2/3", "1/3", 0.6324], ["Bi", "1b", "1/3", "2/3", 0.7395], ["Bi", "1c", "2/3", "1/3", 0.2605]], "relaxed_in": "r²SCAN+rVV10", "before_relaxation": {"source": "a calculated one from the Open Quantum Materials Database", "space_group": "P3m1", "cell": {"a": 4.945, "c": 8.261}, "sites": [["Ba", "1a", 0, 0, 0], ["Mg", "1b", "1/3", "2/3", 0.3767], ["Hg", "1c", "2/3", "1/3", 0.63], ["Bi", "1b", "1/3", "2/3", 0.7385], ["Bi", "1c", "2/3", "1/3", 0.2571]]}}, "values": {"formation_energy_eV_per_atom": -0.593, "energy_above_hull_meV_per_atom": 63, "cohesive_energy_eV_per_atom": 2.57, "band_gap_eV": 0.0, "states_at_fermi_level_per_eV_per_atom": 0.05, "unenhanced_sommerfeld_coefficient_mJ_per_K2_per_mol_of_atoms": 0.11, "density_g_per_cm3": 7.65, "volume_Å3_per_atom": 33.88, "magnetic_order": "none", "formation_energy_with_spin_orbit_eV_per_atom": -0.595, "band_gap_with_spin_orbit_eV": 0.0, "states_at_fermi_level_with_spin_orbit_per_eV_per_atom": 0.05, "dimensions_of_bonding": 3, "is_polar": true, "nearest_neighbours_Å": {"Hg–Bi": 2.95, "Mg–Bi": 2.97, "Ba–Bi": 3.54}, "neighbours": {"Ba": "6 Bi at 3.54 Å and 3 Hg at 4.13 Å", "Mg": "4 Bi (1 at 2.97 and 3 at 2.98 Å) and 3 Hg at 3.51 Å", "Hg": "4 Bi (3 at 2.95 and 1 at 3.05 Å), 3 Mg at 3.51 Å and 3 Ba at 4.13 Å", "Bi1": "3 Hg at 2.95 Å, 1 Mg at 2.97 Å and 3 Ba at 3.54 Å", "Bi2": "3 Mg at 2.98 Å, 1 Hg at 3.05 Å and 3 Ba at 3.54 Å"}, "lowest_mixture_of_other_formulas": [{"formula": "BaMgBi2", "space_group": "Imm2", "share_of_atoms": 0.8, "formation_energy_eV_per_atom": -0.819, "structure_is_from": "our own calculations"}, {"formula": "Hg", "share_of_atoms": 0.2}], "energy_above_that_mixture_meV_per_atom": 63}, "notes_on_the_results": {"notes": ["The formation energy is relative to bcc Ba, hcp Mg, solid Hg and rhombohedral Bi.", "No moments survive from a start with parallel spins.", "It has no gap, as the valence and conduction bands overlap, by at least 0.60 eV.", "With spin–orbit coupling it has no gap, as the valence and conduction bands overlap by at least 0.58 eV. Without it there is none, as they overlap by at least 0.60 eV. The two overlaps come from different k-points, so a change in them needn't all be the coupling's."], "on_the_method": {"known_error": "On compounds with a large volume per atom in our tests, it missed measured formation enthalpies by 0.06 eV per atom and volumes by 1.7% on average. Its competing phases and elements may have used any of our builds. Put on one zero, their energies agreed within 0.13 meV per atom in nine of ten, but about one magnetic run in fifty ended in another state."}}, "run_times": {"relaxation_and_ground_state": ["The learned potential PET-MAD, first guess at the structure, which DFT may not use (5 atoms): 13 s on 4 vCPUs (Intel Xeon).", "r²SCAN+rVV10 single point, 4 runs (5 atoms): from 12 s (243 k-points, light settings) to 27 s (75 k-points, spin-polarised) on 4 vCPUs (Intel Xeon), summing to 78 s.", "r²SCAN+rVV10 relaxation (5 atoms, 288 k-points, 6 steps): 24 s on 16 vCPUs (Intel Xeon).", "r²SCAN+rVV10 single point with band energies, 2 runs (5 atoms, 320 k-points): 15 s (bands at 161 k-points) and 26 s (bands at 540 k-points) on 16 vCPUs (Intel Xeon).", "r²SCAN+rVV10 single point with band energies (5 atoms, 320 k-points, bands at 12 k-points): 14 s on 4 vCPUs (Intel Xeon).", "r²SCAN+rVV10 single point with density of states (5 atoms, 144 k-points, 1,152-point k-mesh for the density of states): 19 s on 4 vCPUs (Intel Xeon).", "r²SCAN+rVV10+SOC single point with density of states (5 atoms, 144 k-points, 1,152-point k-mesh for the density of states): 29 s on 16 vCPUs (Intel Xeon).", "r²SCAN+rVV10+SOC single point with band energies (5 atoms, 144 k-points, bands at 9 k-points): 8 s on 16 vCPUs (Intel Xeon).", "Together these used 35 vCPU-minutes."]}}